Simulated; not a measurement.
{"formula": "CaSiO3", "space_group": "P2_1/c", "property": "point defect", "of": {"defect": "F on O's site", "site": ["O", "4e", 0.2369, 0.6278, 0.0099]}, "method": {"name": "HSE06 supercell at one k-point, with the atoms held where r²SCAN left them after a search in PBEsol, and corrected for its size", "program": "VASP 6.6.1, with our DFT code for the band gap and the permittivities, and pydefect 0.10.1 for the correction", "known_error": "Twenty donors' levels were 0.13 eV from measured ones on average, but the eight deeper than 0.1 eV were 0.3 off and the worst 1.2."}, "notes": ["Only the nearest neighbours are listed, so longer bonds may be left out.", "The remaining notes are on the crystal's structure and ground state.", "The gap in r²SCAN is typically 20 to 30% too narrow, by our tests."], "caution": "Some of these results are doubtful; see the notes after them.", "values": {"host_band_gap_eV": 6.71, "stable_charges": [1, -1], "transition_levels": [{"charges": "+1/-1", "above_valence_band_eV": 5.01, "below_conduction_band_eV": 1.7}]}, "structure": {"cell": {"a": 7.075, "b": 7.32, "c": 15.417, "beta": 95.51}, "sites": [["Ca", "4e", 0.0289, 0.1246, 0.2527], ["Ca", "4e", 0.2601, 0.6266, 0.5998], ["Ca", "4e", 0.2632, 0.1218, 0.602], ["Si", "4e", 0.2306, 0.1584, 0.9075], ["Si", "4e", 0.2306, 0.5924, 0.9076], ["Si", "4e", 0.4434, 0.6238, 0.3015], ["O", "4e", 0.0346, 0.6392, 0.8494], ["O", "4e", 0.0358, 0.1124, 0.8479], ["O", "4e", 0.2337, 0.1223, 0.0092], ["O", "4e", 0.2369, 0.6278, 0.0099], ["O", "4e", 0.2725, 0.1242, 0.39], ["O", "4e", 0.2997, 0.6238, 0.2144], ["O", "4e", 0.3299, 0.1253, 0.201], ["O", "4e", 0.4063, 0.6967, 0.8644], ["O", "4e", 0.4076, 0.0556, 0.8642]], "relaxed_in": "r²SCAN", "starting_structure": "a measured one from the Crystallography Open Database"}, "ground_state": {"method": "r²SCAN", "program": "our DFT code", "energy_above_hull_meV_per_atom": 0, "magnetic_order": "none"}, "notes_on_the_results": {"notes": ["Charges from +1 to −1 were calculated, in a supercell of 120 atoms whose images lie 10.2 Å apart. There, at one mean-value k-point, away from Γ, VASP relaxed 13 defect structures with PBEsol, and then, with r²SCAN, the best at each charge that the defect held. A relaxation stops, often at its first step in the second functional, once it is predicted to gain under 4 meV more in the first or 8 meV in the second, and that gain is counted. One that runs out of steps may have up to 50 meV left. The size correction (after Kumagai and Oba) uses a static permittivity of 6.8 to 7.3 by axis. Of three sites it is on the one that is lowest at a charge of +1, by 0.08 and 0.91 eV in PBEsol. Its other charges were started only there, and on another site its levels may differ. Of the nine sites that O has, only three were calculated.", "VASP then ran HSE06 on three of the defect's structures and on the perfect cell, with the atoms held. Those are the states that were stable in r²SCAN or might become so, and the hybrid hasn't tested any other charge. The valence-band top is the perfect cell's highest level, moved by r²SCAN's step from its k-point to the true top, and the gap of 6.7 eV is HSE06's by our DFT code.", "As the Fermi level rises through the gap, the defect's charge goes from +1 to −1. (+1/−1) lies 5.01 eV above the valence-band top and 1.70 eV below the conduction-band bottom. It takes more than one electron at once (negative U), and there the charge 0 lies 0.63 eV higher.", "Counting from the valence-band top, the study from r²SCAN's energies, in the same gap, has (+1/−1) at 4.89 eV.", "At a charge of +1, it has 1 Si at 1.67 Å and 1 Ca at 2.37 Å, where O had 1 Si at 1.60 Å and 2 Ca at 2.27 to 2.31 Å (of which 1 Ca is now 2.55 Å away). At a charge of −1, it has 2 Ca at 2.27 to 2.30 Å, 3 O at 2.65 to 2.74 Å and 2 Si at 2.70 to 2.75 Å, where O had 1 Si at 1.60 Å and 2 Ca at 2.27 to 2.31 Å, and lies 1.6 Å off the site.", "HSE06 often makes so wide a gap too narrow, by a few tenths of an eV or, in the widest, by over 2 eV, so levels may lie further from one edge or both than is given, and one just inside the true gap may be missed."]}, "run_times": {"this_property": ["Our DFT code, r²SCAN single point (60 atoms, 18 k-points): 12 s on 16 vCPUs (AMD EPYC).", "Our DFT code, HSE06 single point with band energies (60 atoms, 8 k-points, bands at 1 k-point): 2.9 min on 32 vCPUs (AMD EPYC).", "Our DFT code, r²SCAN single point with band energies (60 atoms, 24 k-points, bands at 4 k-points): 21 s on 16 vCPUs (AMD EPYC).", "Our DFT code, r²SCAN DFPT Γ-point phonons, permittivity and Born charges with their ground state (60 atoms, 18 k-points, further k-points of its own for the field's response): 5.3 min on 16 vCPUs (AMD EPYC).", "pydefect, finite-size charge corrections, 14 runs: 2 to 3 s each on 4 vCPUs, summing to 34 s.", "Its runs, timed or not, include those on the perfect crystal, and the semilocal search for the defect's structures."]}}